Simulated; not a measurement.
{"material": "CaAl₂ on β-Ga₂O₃(100)", "family": "contacts to zinc oxide and gallium oxide", "design": {"semiconductor": "beta-Ga2O3", "face": "(100)", "contact": "CaAl2"}, "name": "CaAl₂ on β-Ga₂O₃(100)", "semiconductor": "beta-Ga2O3", "semiconductor_face": "(100)", "contact": "CaAl2", "contact_structure": "relaxed from COD 1010450", "contact_space_group": "Fd-3m", "spin": "none, so any magnetic order is left out", "terminating_element": null, "segregated_element": null, "method": "Periodic cells of alternating semiconductor and contact, each with two interfaces and its own orientation of the contact, which takes the strain. The learned potential PET-MAD chose each cell's endings and arrangement. The DFT code then relaxed all but the semiconductor's middle in r²SCAN (PAW, 480 eV). A barrier joins r²SCAN's Fermi level to the bulk's HSE06 band edges through the electrostatic potential in that middle. It and the interface energy are means of the cell's two interfaces. The interface energy is against the bulk semiconductor and the strained contact, whose strain energy is the learned potential's, at the chemical potentials given, which are in the middle of any range that is left free, and against the pure element for any added atoms. That with no reservoir has each cell at the potentials that favour it least, of those that the two crystals allow. A relaxation has settled once its forces are under 0.12 eV/Å and the next step promises under 0.03 eV, or once they are under 0.35 eV/Å and two steps have gained under 0.03 eV.", "check_against_measurements": {"summary": "This method failed its comparison with measurements on such contacts. Against published electron barriers of 28 contacts on ZnO and β-Ga₂O₃, it was 0.57 eV off (root mean square), and 0.28 eV too low on average. The difference between two contacts was 0.75 eV off, which is worse than the 0.25 eV of predicting none, as it makes barriers vary with the metal far more than measured ones do. Compounds and interface energies are unchecked. That comparison came before the search was made to favour stoichiometric faces, and a rerun of most of its cases was still worse than predicting none. The calculated gaps of ZnO and β-Ga₂O₃ are only 2.50 and 4.19 eV, against a measured 3.35 (as quoted in Allen's thesis, University of Canterbury, 2008) and 4.88 (as quoted by Mock et al., Physical Review B 96, 245205, 2017), so hole barriers are probably too low. So these values are this method's, and aren't known to be a real contact's.", "properties": {}}, "notes": ["every interface is clean and at 0 K; the search lets the outer 3 to 4 Å of each crystal mix, which for a reactive metal can take up most or all of the contact, as that may be only 11 Å thick", "the search is short and can miss the lowest arrangement, and the barriers have no image lowering or band bending", "the k-mesh is shifted to leave out the zone's centre, so states at a band's very edge aren't sampled; a negative barrier means that the Fermi level lies in the band, and its size is rough", "in choosing the cells, any more or less O than a stoichiometric face has was priced at whichever end of the semiconductor's range of chemical potentials favours it least"], "caution": "Some of these results are doubtful; see the notes after them.", "electron_barrier_eV": 0.07, "hole_barrier_eV": 4.12, "hse06_band_gap_eV": 4.19, "interface_energy_J_per_m2": -2.92, "interface_energy_with_no_reservoir_J_per_m2": -1.58, "values_are": "means over the cells", "cells_without_a_result": 0, "barrier_standard_error_eV": 0.27, "barrier_standard_error_is": "from the 0.27 eV by which such a contact's cells usually scatter", "chemical_potentials_against_the_elements_eV": {"Ga": -2.61, "O": -1.74, "Ca": -0.55, "Al": -0.27}, "cells": [{"contact_face": "(111)", "contact_strains_percent": [2.9, -6.8], "area_angstrom2": 52.9, "formula": "Al27Ca17Ga50O79", "electron_barrier_eV": 0.07, "hole_barrier_eV": 4.12, "interface_energy_J_per_m2": -2.92, "k_mesh": [6, 4, 1], "largest_force_eV_per_angstrom": 0.07, "relaxation_settled": true, "thickest_mixed_layer_angstrom": 3.9, "contact_atoms": 44, "contact_atoms_over_3.6_angstrom_from_the_semiconductors": 18, "structure_from_the_learned_potential": {"lattice_angstrom": [[0.0, 5.808, 0.0], [-9.115, 0.0, 0.0], [-1.894, 2.391, 43.749]], "species": ["Al", "Al", "Al", "Al", "Al", "Al", "Ca", "Ca", "O", "O", "O", "O", "Al", "Ca", "Al", "O", "Ca", "Ga", "O", "Ga", "Ca", "Ga", "Ga", "Ga", "O", "O", "O", "O", "O", "O", "Ga", "Ga", "Ga", "Ga", "Ga", "Ga", "O", "O", "O", "O", "O", "O", "O", "O", "O", "O", "O", "O", "Ga", "Ga", "Ga", "Ga", "Ga", "Ga", "O", "O", "O", "O", "O", "O", "Ga", "Ga", "Ga", "Ga", "Ga", "Ga", "O", "O", "O", "O", "O", "O", "O", "O", "O", "O", "O", "O", "Ga", "Ga", "Ga", "Ga", "Ga", "Ga", "O", "O", "O", "O", "O", "O", "Ga", "Ga", "Ga", "Ga", "Ga", "Ga", "O", "O", "O", "O", "O", "O", "O", "O", "O", "O", "O", "O", "Ga", "Ga", "Ga", "Ga", "Ga", "Ga", "O", "O", "O", "O", "O", "O", "Ga", "Ga", "Ga", "Ga", "Ga", "Ga", "O", "O", "O", "O", "O", "O", "O", "O", "O", "Ga", "Ca", "Al", "O", "O", "Ga", "Ca", "O", "Al", "Ga", "Al", "O", "Ca", "Ca", "Al", "Al", "Al", "Al", "Al", "Al", "Ca", "Ca", "Al", "Al", "Ca", "Ca", "Al", "Al", "Al", "Al", "Al", "Al", "Ca", "Ca", "Al", "Al", "Ca", "Ca"], "cartesian_positions_angstrom": [[-3.793, 3.834, -16.356], [-6.021, 2.368, -16.128], [-1.608, 2.424, -15.946], [-1.594, 5.265, -15.859], [-8.284, 0.907, -15.844], [-5.956, 5.254, -15.691], [-8.658, 3.687, -14.203], [-3.674, 1.059, -14.206], [-8.439, 1.202, -14.002], [-1.686, 2.341, -13.99], [-5.298, 5.25, -13.892], [-1.653, 5.428, -13.875], [-0.828, 1.012, -13.1], [-6.612, 1.12, -12.834], [-5.386, 4.015, -12.586], [-4.523, 2.426, -12.529], [-2.452, 3.828, -12.424], [-7.597, 3.97, -11.566], [-4.412, 4.881, -11.32], [-9.09, 2.247, -10.903], [-4.467, 1.569, -10.242], [-1.456, 5.452, -10.17], [-7.597, 0.114, -10.116], [-4.562, 4.653, -9.448], [-5.941, 0.131, -9.048], [-3.131, 0.07, -9.032], [-0.012, 0.043, -8.995], [-0.058, 2.849, -9.008], [-5.828, 3.063, -8.918], [-3.246, 3.03, -8.901], [-7.562, 2.958, -8.058], [-1.576, 2.931, -7.966], [-4.568, 2.914, -7.492], [-0.0, 5.737, -7.095], [-2.966, -0.019, -7.063], [-6.147, -0.003, -7.064], [-7.582, 4.526, -7.088], [-1.527, 4.515, -7.037], [-4.56, 4.639, -7.031], [-7.552, 1.402, -6.984], [-1.558, 1.375, -6.934], [-4.555, 1.285, -6.817], [-3.013, 0.148, -5.073], [0.012, 0.15, -5.123], [-6.114, 0.15, -5.08], [-3.038, 2.77, -4.931], [0.0, 2.77, -4.931], [-6.076, 2.77, -4.931], [-1.519, 1.561, -4.864], [-7.596, 1.561, -4.864], [-4.557, 1.561, -4.864], [-3.038, 4.38, -4.054], [0.0, 4.38, -4.054], [-6.076, 4.38, -4.054], [-1.519, 4.423, -3.02], [-7.596, 4.423, -3.02], [-4.557, 4.423, -3.02], [-1.519, 1.426, -2.931], [-7.596, 1.426, -2.931], [-4.557, 1.426, -2.931], [0.0, 1.469, -1.897], [-6.076, 1.469, -1.897], [-3.038, 1.469, -1.897], [-1.519, 4.288, -1.087], [-7.596, 4.288, -1.087], [-4.557, 4.288, -1.087], [0.0, 3.079, -1.02], [-6.076, 3.079, -1.02], [-3.038, 3.079, -1.02], [0.0, 5.69, -0.913], [-6.076, 5.69, -0.913], [-3.038, 5.69, -0.913], [-1.519, 4.504, 0.913], [-7.596, 4.504, 0.913], [-4.557, 4.504, 0.913], [-1.519, 1.308, 1.02], [-7.596, 1.308, 1.02], [-4.557, 1.308, 1.02], [0.0, 0.099, 1.087], [-6.076, 0.099, 1.087], [-3.038, 0.099, 1.087], [-1.519, 2.918, 1.897], [-7.596, 2.918, 1.897], [-4.557, 2.918, 1.897], [0.0, 2.961, 2.931], [-6.076, 2.961, 2.931], [-3.038, 2.961, 2.931], [0.0, 5.772, 3.02], [-6.076, 5.772, 3.02], [-3.038, 5.772, 3.02], [-7.596, 0.006, 4.054], [-4.557, 0.006, 4.054], [-1.519, 0.006, 4.054], [0.0, 2.826, 4.864], [-6.076, 2.826, 4.864], [-3.038, 2.826, 4.864], [-7.596, 1.616, 4.931], [-4.557, 1.616, 4.931], [-1.519, 1.616, 4.931], [-7.603, 4.239, 5.076], [-4.558, 4.236, 5.071], [-1.511, 4.238, 5.077], [-3.028, 3.044, 6.902], [-6.077, 3.048, 6.907], [-0.01, 3.046, 6.924], [-3.029, 5.66, 7.017], [-6.073, 5.652, 7.041], [-0.017, 5.67, 7.069], [-7.608, 4.462, 7.017], [-4.546, 4.45, 7.023], [-1.523, 4.446, 7.045], [-3.039, 1.464, 7.859], [-6.076, 1.469, 7.864], [-9.11, 1.481, 7.914], [-4.551, 1.482, 8.937], [-1.543, 1.518, 8.978], [-7.576, 1.495, 8.97], [-7.618, 4.326, 8.962], [-4.514, 4.297, 8.982], [-1.544, 4.324, 9.048], [-6.079, 4.318, 9.898], [-9.106, 4.427, 9.997], [-3.048, 4.327, 10.069], [-1.544, 1.296, 10.854], [-4.611, 1.495, 10.845], [-7.512, 1.408, 10.899], [-9.088, 0.184, 10.967], [-6.04, 2.821, 10.998], [-6.04, 0.057, 10.995], [-3.114, 0.106, 11.055], [-9.081, 2.878, 11.049], [-3.124, 2.8, 11.222], [-1.474, 1.601, 12.8], [-7.578, 1.602, 12.879], [-4.623, 1.461, 12.976], [-9.043, 2.716, 12.918], [-5.04, 4.972, 12.897], [-3.061, 2.358, 13.198], [-3.184, 4.051, 13.822], [-0.046, 3.899, 14.216], [-6.208, 1.823, 14.188], [-1.336, 5.679, 14.322], [-2.829, 1.815, 15.021], [-3.214, 3.468, 15.572], [-5.778, 3.721, 15.974], [-7.116, 0.274, 16.034], [-2.117, 4.672, 16.28], [-8.891, 3.328, 16.339], [-4.037, 0.578, 16.496], [-1.93, 4.809, 18.155], [-8.776, 0.437, 18.224], [-6.496, 1.859, 18.254], [-4.204, 3.311, 18.387], [-6.494, 4.807, 18.366], [-1.921, 1.876, 18.478], [-8.774, 3.373, 20.008], [-4.196, 0.427, 20.052], [-5.72, 3.347, 20.649], [-1.154, 0.478, 20.684], [-7.239, 0.459, 21.242], [-2.664, 3.36, 21.29], [-4.938, 4.793, 22.994], [-0.4, 1.91, 23.014], [-4.936, 1.909, 22.987], [-0.399, 4.795, 23.045], [-7.236, 3.355, 22.997], [-2.658, 0.453, 23.019], [-7.247, 0.45, 24.699], [-2.648, 3.359, 24.852], [-4.183, 0.441, 25.252], [-8.73, 3.39, 25.374], [-5.685, 3.314, 25.943], [-1.138, 0.481, 26.106]]}, "structure_relaxed_in_r2scan": {"lattice_angstrom": [[0.0, 5.808, 0.0], [-9.115, 0.0, 0.0], [-1.912, 2.461, 43.591]], "species": ["Al", "Al", "Al", "Al", "Al", "Al", "Ca", "Ca", "O", "O", "O", "O", "Al", "Ca", "Al", "O", "Ca", "Ga", "O", "Ga", "Ca", "Ga", "Ga", "Ga", "O", "O", "O", "O", "O", "O", "Ga", "Ga", "Ga", "Ga", "Ga", "Ga", "O", "O", "O", "O", "O", "O", "O", "O", "O", "O", "O", "O", "Ga", "Ga", "Ga", "Ga", "Ga", "Ga", "O", "O", "O", "O", "O", "O", "Ga", "Ga", "Ga", "Ga", "Ga", "Ga", "O", "O", "O", "O", "O", "O", "O", "O", "O", "O", "O", "O", "Ga", "Ga", "Ga", "Ga", "Ga", "Ga", "O", "O", "O", "O", "O", "O", "Ga", "Ga", "Ga", "Ga", "Ga", "Ga", "O", "O", "O", "O", "O", "O", "O", "O", "O", "O", "O", "O", "Ga", "Ga", "Ga", "Ga", "Ga", "Ga", "O", "O", "O", "O", "O", "O", "Ga", "Ga", "Ga", "Ga", "Ga", "Ga", "O", "O", "O", "O", "O", "O", "O", "O", "O", "Ga", "Ca", "Al", "O", "O", "Ga", "Ca", "O", "Al", "Ga", "Al", "O", "Ca", "Ca", "Al", "Al", "Al", "Al", "Al", "Al", "Ca", "Ca", "Al", "Al", "Ca", "Ca", "Al", "Al", "Al", "Al", "Al", "Al", "Ca", "Ca", "Al", "Al", "Ca", "Ca"], "cartesian_positions_angstrom": [[-3.83, 3.768, -16.367], [-6.011, 2.281, -16.128], [-1.678, 2.348, -15.89], [-1.664, 5.213, -15.837], [-8.297, 0.809, -15.909], [-5.944, 5.203, -15.655], [-8.707, 3.574, -14.26], [-3.701, 1.012, -14.105], [-8.47, 1.228, -14.142], [-1.696, 2.241, -13.913], [-5.317, 5.187, -13.87], [-1.713, 5.355, -13.928], [-0.745, 0.837, -13.078], [-6.686, 1.074, -12.859], [-5.546, 4.002, -12.523], [-4.678, 2.402, -12.487], [-2.486, 3.786, -12.433], [-7.935, 4.385, -11.745], [-4.468, 4.822, -11.304], [-8.798, 2.337, -10.867], [-4.471, 1.552, -10.225], [-1.378, 5.538, -10.322], [-7.56, 0.223, -10.076], [-4.567, 4.642, -9.464], [-5.921, 0.103, -8.971], [-3.178, 0.042, -8.984], [-0.035, 0.055, -9.001], [-0.006, 2.862, -8.948], [-5.798, 3.076, -8.858], [-3.222, 3.013, -8.855], [-7.529, 2.979, -8.022], [-1.544, 2.946, -7.965], [-4.52, 2.926, -7.471], [-0.009, 5.749, -7.118], [-2.974, -0.033, -7.071], [-6.126, -0.016, -7.039], [-7.583, 4.542, -7.04], [-1.519, 4.516, -6.994], [-4.551, 4.608, -6.854], [-7.542, 1.404, -6.941], [-1.555, 1.378, -6.906], [-4.553, 1.293, -6.775], [-3.001, 0.166, -5.022], [0.013, 0.158, -5.084], [-6.116, 0.166, -5.024], [-3.038, 2.77, -4.931], [0.0, 2.77, -4.931], [-6.076, 2.77, -4.931], [-1.519, 1.561, -4.864], [-7.596, 1.561, -4.864], [-4.557, 1.561, -4.864], [-3.038, 4.38, -4.054], [0.0, 4.38, -4.054], [-6.076, 4.38, -4.054], [-1.519, 4.423, -3.02], [-7.596, 4.423, -3.02], [-4.557, 4.423, -3.02], [-1.519, 1.426, -2.931], [-7.596, 1.426, -2.931], [-4.557, 1.426, -2.931], [0.0, 1.469, -1.897], [-6.076, 1.469, -1.897], [-3.038, 1.469, -1.897], [-1.519, 4.288, -1.087], [-7.596, 4.288, -1.087], [-4.557, 4.288, -1.087], [0.0, 3.079, -1.02], [-6.076, 3.079, -1.02], [-3.038, 3.079, -1.02], [0.0, 5.69, -0.913], [-6.076, 5.69, -0.913], [-3.038, 5.69, -0.913], [-1.519, 4.504, 0.913], [-7.596, 4.504, 0.913], [-4.557, 4.504, 0.913], [-1.519, 1.308, 1.02], [-7.596, 1.308, 1.02], [-4.557, 1.308, 1.02], [0.0, 0.099, 1.087], [-6.076, 0.099, 1.087], [-3.038, 0.099, 1.087], [-1.519, 2.918, 1.897], [-7.596, 2.918, 1.897], [-4.557, 2.918, 1.897], [0.0, 2.961, 2.931], [-6.076, 2.961, 2.931], [-3.038, 2.961, 2.931], [0.0, 5.772, 3.02], [-6.076, 5.772, 3.02], [-3.038, 5.772, 3.02], [-7.596, 0.006, 4.054], [-4.557, 0.006, 4.054], [-1.519, 0.006, 4.054], [0.0, 2.826, 4.864], [-6.076, 2.826, 4.864], [-3.038, 2.826, 4.864], [-7.596, 1.616, 4.931], [-4.557, 1.616, 4.931], [-1.519, 1.616, 4.931], [-7.599, 4.229, 5.044], [-4.56, 4.227, 5.041], [-1.515, 4.228, 5.044], [-3.038, 3.032, 6.869], [-6.077, 3.033, 6.878], [-0.003, 3.034, 6.883], [-3.035, 5.657, 6.967], [-6.073, 5.652, 6.982], [-0.012, 5.658, 7.003], [-7.6, 4.451, 7.024], [-4.551, 4.444, 7.032], [-1.526, 4.44, 7.044], [-3.048, 1.448, 7.864], [-6.072, 1.451, 7.876], [-9.108, 1.46, 7.895], [-4.554, 1.451, 8.921], [-1.534, 1.514, 8.919], [-7.584, 1.455, 8.934], [-7.61, 4.31, 8.944], [-4.532, 4.285, 8.957], [-1.55, 4.309, 8.986], [-6.079, 4.256, 9.933], [-9.123, 4.398, 9.972], [-3.051, 4.319, 10.049], [-1.546, 1.34, 10.832], [-4.59, 1.425, 10.888], [-7.516, 1.337, 10.897], [-9.115, 0.175, 10.883], [-6.064, 2.704, 10.912], [-6.039, -0.023, 11.013], [-3.069, 0.126, 10.938], [-9.13, 2.866, 11.021], [-3.092, 2.792, 11.145], [-1.513, 1.598, 12.778], [-7.639, 1.514, 12.815], [-4.578, 1.443, 12.896], [-9.06, 2.672, 12.918], [-5.274, 5.064, 13.184], [-3.081, 2.39, 13.206], [-3.249, 4.094, 13.798], [-0.12, 3.888, 14.176], [-6.243, 2.07, 14.114], [-1.384, 5.679, 14.307], [-2.855, 1.864, 15.02], [-3.258, 3.517, 15.557], [-5.724, 3.694, 16.204], [-7.025, 0.386, 16.032], [-2.125, 4.673, 16.31], [-8.882, 3.419, 16.327], [-3.963, 0.61, 16.573], [-1.89, 4.838, 18.222], [-8.759, 0.547, 18.154], [-6.463, 1.96, 18.178], [-4.149, 3.364, 18.524], [-6.459, 4.919, 18.365], [-1.885, 1.932, 18.536], [-8.759, 3.44, 19.997], [-4.186, 0.461, 20.065], [-5.658, 3.376, 20.69], [-1.122, 0.489, 20.671], [-7.213, 0.503, 21.218], [-2.621, 3.392, 21.288], [-4.935, 4.819, 22.933], [-0.408, 1.958, 22.985], [-4.935, 1.922, 22.927], [-0.399, 4.825, 22.967], [-7.23, 3.382, 22.944], [-2.64, 0.475, 22.983], [-7.278, 0.465, 24.573], [-2.694, 3.398, 24.777], [-4.196, 0.461, 25.132], [-8.746, 3.392, 25.255], [-5.696, 3.319, 25.824], [-1.138, 0.509, 25.995]]}}], "notes_on_the_results": {"notes": ["in cell 1 one or more of the contact's atoms have at least four O neighbours, as in their oxide, which the mixed layer's thickness can miss; the barrier is that of this reacted interface", "at electron barriers under 0.31 eV the Fermi level is inside r²SCAN's own conduction band, whose electrons may hold the barrier up", "in its cell the two crystals have mixed, so the interface isn't abrupt: the barrier there is that of the mixed layer found, and not of the contact's own crystal and face, and the interface energy includes the heat of that reaction, as far as this thin cell and short search let it go", "the search could add or remove atoms at the chemical potentials given, as if from a reservoir, and the interface energy includes what that gained; had the two crystals been their only source, with pure elements left over, the same cells would give −1.58 J/m², or less if those elements reacted in turn", "the valence edge is the highest level on the k-mesh, without spin–orbit coupling, so the gap and the hole barrier may be a little over this method's converged values"]}, "run_times": ["structure search with the learned potential PET-MAD (173 atoms): 902 s on 16 vCPUs (AMD EPYC).", "r²SCAN relaxation (173 atoms): 715 s on 16 vCPUs (Intel Xeon).", "r²SCAN single point (173 atoms): 1,045 s on 16 vCPUs (AMD EPYC)."]}